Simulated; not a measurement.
{"formula": "Pt2Ag5Au5", "space_group": "C2/m", "property": "electric field gradients and quadrupole couplings", "method": {"name": "r²SCAN", "program": "dft", "known_error": "These runs use's own PAW data, which differ from the ground state's."}, "notes": ["The gradients are for atoms at rest. Vzz is the tensor's principal value of largest size. A coupling is the size of eQVzz/h, for the isotope's tabulated quadrupole moment Q (Stone, IAEA, INDC(NDS)-0833, 2021). A site's number counts its element's sites in the structure's order.", "Spin–orbit coupling is left out, which can move the gradients at and beside Pt and Au. In our tests it moved some heavy elements' by next to nothing, and Bi's in Bi₂Se₃ by over half.", "We haven't compared a gradient at Pt with measurement, so the known error doesn't cover it."], "caution": "Some of these results are doubtful; see the notes after them.", "structure": {"cell": {"a": 12.041, "b": 4.151, "c": 9.042, "beta": 115.77}, "sites": [["Pt", "4i", 0.4162, 0, 0.7477], ["Ag", "2a", 0, 0, 0], ["Ag", "4i", 0.0822, 0, 0.75], ["Ag", "4i", 0.1675, 0, 0.4997], ["Au", "2d", 0, 0.5, 0.5], ["Au", "4i", 0.2478, 0, 0.2491], ["Au", "4i", 0.3368, 0, 0.0006]], "relaxed_in": "r²SCAN", "starting_structure": "a calculated one from the Alexandria database"}, "values": {"sites": {"Pt": {"Vzz_1e21_V_per_m2": -2.92, "asymmetry": 0.21}, "Ag1": {"Vzz_1e21_V_per_m2": 3.21, "asymmetry": 0.35}, "Ag2": {"Vzz_1e21_V_per_m2": 3.19, "asymmetry": 0.71}, "Ag3": {"Vzz_1e21_V_per_m2": 2.5, "asymmetry": 0.53}, "Au1": {"Vzz_1e21_V_per_m2": -12.8, "asymmetry": 0.6, "Vzz_axis": "towards a neighbouring Pt", "isotope": "197Au", "quadrupole_coupling_size_MHz": 169, "highest_NQR_line_MHz": 89.4}, "Au2": {"Vzz_1e21_V_per_m2": 4.12, "asymmetry": 0.2, "Vzz_axis": "at 46° to its shortest bond (to Ag)", "isotope": "197Au", "quadrupole_coupling_size_MHz": 54.5, "highest_NQR_line_MHz": 27.4}, "Au3": {"Vzz_1e21_V_per_m2": 4.72, "asymmetry": 0.89, "Vzz_axis": "along b", "isotope": "197Au", "quadrupole_coupling_size_MHz": 62.5, "highest_NQR_line_MHz": 35.2}}}, "ground_state": {"method": "r²SCAN", "program": "dft", "energy_above_hull_meV_per_atom": 21, "magnetic_order": "none"}, "notes_on_the_results": {"notes": ["At Au3, a coarser mesh of k-points changes the gradient by 7%.", "By Löwdin's projections in the DFT code, Au1's d orbitals hold 9.77 electrons, and dxy + dx²−y² − (dxz + dyz)/2 − dz² is +0.04, with z along the axis of Vzz; Au2's d orbitals hold 9.78 electrons, and dxy + dx²−y² − (dxz + dyz)/2 − dz² is 0.00, with z along the axis of Vzz; Au3's d orbitals hold 9.78 electrons, and dxy + dx²−y² − (dxz + dyz)/2 − dz² is −0.01, with z along the axis of Vzz. These counts move charge from anions to cations, so they compare only between sites with like neighbours, and to about 0.03 electron. A positive imbalance makes Vzz more positive, but uneven p orbitals, which aren't counted, often outweigh it.", "The gradient at Pt is what is left of large parts that cancel.", "The gradient at Au1, Au2 and Au3 is less sure than the known error says. Those of linear gold(I) were 11 to 38% too small, and those of square-planar gold(III) up to 1.9 mm/s off, most of all where the measured one is near zero.", "At Pt, Ag1, Ag2 and Ag3, a coarser mesh of k-points may change the gradient by up to a quarter, or by 0.04 × 10²¹ V/m² where it is small.", "Where the asymmetry is near 1, Vzz's sign and axis say little."]}, "run_times": {"this_property": ["r²SCAN single point with electric field gradients (12 atoms, 972 k-points): 54 s on 16 vCPUs (Intel Xeon).", "r²SCAN single point with electric field gradients on a coarser k-mesh as a check (12 atoms, 480 k-points): 49 s on 4 vCPUs (Intel Xeon).", "r²SCAN single point (12 atoms, 480 k-points): 48 s on 16 vCPUs (Intel Xeon).", "Together these used 30 vCPU-minutes."]}}